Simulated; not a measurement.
{"material": "amorphous SiO₂/largely crystalline HfO₂ with an oxide layer of 75% Al and 25% P", "family": "dipole layers between amorphous silica and largely crystalline hafnia", "design": {"dopant": "Al", "codopant": "P", "share": 25}, "added_cations_1e14_per_cm2": {"Al": 5.44, "P": 1.81}, "method": "Learned potentials made this structure. NEP89 quenched the two films, and PET-MAD relaxed them, and then, with every mass set to 25 u, melted the middle of the stack at 5000 K, held it at 3200 K for 4.5 ps, cooled it to 1400 K in 9 ps and then to 100 K, and relaxed it. r²SCAN at 500 eV (PAW, Γ point, dipole correction) then relaxed it for up to 12 steps, towards 0.12 eV/Å. Atoms tagged 0 stayed where the potentials put them, and those tagged 2 moved as one body. The undoped stacks' and crystalline oxides' values were calculated beforehand in the DFT code, with the same PAW files. A threshold shift is the vacuum step of a blank, which is the same stack with a layer of HfO₂, less this stack's. In trials with P alone, no chain of bonds joined the silica to the hafnia in 3 of 16 cells. The shift of such a cell is that of two separate faces with the oxide between them, and not of a bonded gate stack.", "check_against_measurements": "This method missed its check: for six elements, differences between mean shifts were 0.32 V off, where 0.25 was allowed and predicting no change gives 0.44. That supports a large change's direction, and not its size. The other quantities are unchecked. Measured with Al alone, in other stacks: +40 mV for each 10¹⁴/cm² (Suarez-Segovia et al., IEEE Electron Device Letters), and +0.12 V for 0.56 nm of its oxide (Zheng et al., IEEE Transactions on Electron Devices, 2022). No measured shift was compared for P.", "limits": "There is no silicon channel, gate metal or fixed charge, and the layer was put at the interface by hand. The potentials have no explicit long-range electrostatics. PET-MAD's energies favour large dipoles more than r²SCAN's do, so it probably exaggerates differences between layers. The slab's free faces can set its gap. The melt's height is fixed by an assumed volume for each oxide, which the added thickness mostly repeats.", "note": "This is one small glass. Its step scatters from glass to glass by 0.6 to 1.2 V, depending on the layer, so only the mean of many is a prediction. A state's shares are as the DFT code divides it among the atoms, and another division would give other shares.", "zero_of_the_shifts": "The blank only adds HfO₂ to HfO₂, which should shift nothing, yet its vacuum step lies 0.26 ± 0.05 V from that of the stack with no layer, for an unknown cause. So the zero of these shifts is unsure by about that much, and those from the blank were mostly more negative than the measured ones.", "threshold_shift_of_all_cells_V": {"mean": 0.041, "standard_error": 0.094, "cells": 127, "mean_from_the_stack_with_no_layer": 0.302}, "r2SCAN": {"vacuum_step_hafnia_less_silica_eV": -1.34, "slab_gap_eV": 4.504, "highest_filled_state_shares": {"Si": 0.0, "O": 0.96, "Hf": 0.04, "Al": 0.0, "P": 0.0}, "lowest_empty_state_shares": {"Si": 0.0, "O": 0.4, "Hf": 0.59, "Al": 0.0, "P": 0.0}, "threshold_shift_V": -0.188, "largest_force_left_eV_per_angstrom": 0.087, "dopants": {"Al": {"effective_coordination_number": 3.89, "oxygen_bond_angstrom": 1.779, "share_of_its_oxygens_on_Si": 0.5, "share_of_its_oxygens_on_Hf": 0.45}, "P": {"effective_coordination_number": 3.86, "oxygen_bond_angstrom": 1.537, "share_of_its_oxygens_on_Si": 0.25, "share_of_its_oxygens_on_Hf": 0.38}}, "Si_O_Si_bridges": 40, "oxygens_on_one_Si": 17, "O_O_bonds": 0}, "structure_from_the_learned_potentials": {"cell_angstrom": [10.5, 10.5, 29.0], "elements": "Si O O O O O O O O O Si O Si O O Si Si Si O O O O Si O O O O O Si O O Si O O O Si Si O O O O O O O O Si O Si O O Si Si Si O Si Si Si Si O O Si O O Si O O O Si O O Si O O O Hf Hf Hf O O Hf Hf O O O O Hf O O O Hf O O Hf O O O Hf O O Hf Hf Hf O Hf O O O O Hf O Hf O O O Hf Hf O O O O Hf O Hf O Hf O O O O Hf O O O O O O O Hf O O O O Hf Hf Al O Al O O Al O O O O P Al P Al O O O Al O O O O", "tags": "1011111110001011000010010010010011111100010010001011111110001100110001112112111111112222111212121212212112212222211121222121221212221121112112221111111111111111111111", "positions_angstrom": [[6.115, 4.45, 11.926], [1.604, 3.578, 8.642], [9.085, 1.542, 9.694], [0.6, 2.681, 10.843], [7.24, 5.57, 12.142], [8.118, 9.646, 9.791], [7.097, 0.277, 11.958], [5.469, 4.829, 10.494], [5.58, 9.259, 10.506], [5.848, 6.997, 9.005], [1.526, 3.075, 7.109], [8.261, 9.441, 5.378], [6.691, 1.598, 12.752], [1.726, 1.472, 7.044], [9.621, 6.341, 12.084], [9.365, 9.235, 17.671], [8.939, 3.014, 6.024], [4.393, 4.19, 7.051], [9.164, 0.213, 7.501], [5.529, 4.785, 5.993], [4.241, 1.02, 10.541], [5.599, 0.946, 6.206], [9.341, 0.075, 5.883], [2.803, 2.054, 13.332], [7.541, 5.536, 7.562], [2.897, 3.779, 6.445], [6.76, 2.938, 11.835], [0.413, 10.182, 5.621], [8.28, 0.438, 8.821], [1.041, 7.764, 9.869], [4.138, 5.215, 8.284], [7.196, 8.347, 6.01], [3.116, 3.413, 10.89], [7.606, 8.16, 11.851], [0.673, 0.024, 10.144], [10.291, 1.262, 10.752], [1.495, 9.3, 9.482], [5.984, 0.21, 15.592], [1.435, 9.415, 7.861], [3.192, 10.084, 5.973], [8.231, 4.339, 5.321], [9.822, 0.929, 12.226], [5.116, 2.912, 7.747], [6.744, 0.899, 8.536], [8.286, 6.641, 9.826], [7.1, 5.345, 6.003], [7.702, 2.66, 7.048], [7.386, 6.855, 8.506], [2.984, 9.326, 10.092], [7.171, 6.848, 5.322], [1.7, 3.696, 10.245], [4.75, 5.93, 9.57], [4.612, 10.352, 16.329], [1.564, 7.782, 14.747], [4.376, 10.103, 9.826], [8.197, 6.696, 11.467], [7.091, 9.455, 11.042], [1.708, 10.411, 6.605], [7.702, 8.119, 7.539], [9.097, 1.572, 5.232], [3.969, 1.682, 14.385], [9.87, 3.519, 13.423], [4.488, 10.1, 8.202], [6.295, 1.896, 7.345], [1.228, 5.219, 10.824], [0.241, 9.245, 16.706], [5.653, 8.899, 6.028], [4.717, 10.113, 6.593], [10.487, 3.394, 6.535], [2.555, 4.426, 15.531], [1.928, 6.746, 10.763], [3.468, 6.585, 10.316], [4.733, 5.887, 23.768], [3.645, 5.988, 19.677], [5.2, 5.654, 18.491], [6.172, 9.39, 22.241], [7.839, 0.704, 16.045], [1.476, 0.891, 17.934], [6.509, 4.119, 18.196], [10.497, 2.443, 18.489], [2.422, 7.754, 19.682], [1.556, 7.269, 17.94], [8.936, 2.264, 19.852], [6.396, 5.968, 20.092], [2.291, 5.889, 23.716], [0.922, 2.389, 22.236], [9.984, 9.389, 23.767], [5.057, 0.64, 21.95], [8.08, 9.385, 16.683], [7.894, 4.096, 19.674], [8.929, 9.49, 19.28], [10.306, 7.639, 21.953], [7.711, 0.635, 19.628], [5.058, 7.638, 21.954], [3.657, 9.216, 19.375], [10.307, 4.14, 21.952], [5.2, 2.385, 18.395], [2.291, 2.389, 23.709], [1.308, 4.204, 18.12], [8.838, 4.138, 23.345], [6.175, 2.389, 22.246], [10.391, 5.88, 18.511], [9.984, 5.888, 23.767], [7.704, 7.7, 19.604], [9.465, 0.734, 17.619], [5.057, 4.138, 21.953], [2.333, 0.637, 21.754], [6.558, 7.623, 15.211], [0.923, 5.89, 22.241], [2.292, 9.393, 23.714], [3.585, 4.136, 23.342], [7.542, 2.392, 23.723], [7.585, 4.134, 21.76], [5.061, 4.4, 13.134], [2.612, 4.078, 19.654], [4.291, 4.791, 14.945], [7.585, 0.644, 21.761], [3.681, 2.215, 19.752], [7.584, 7.639, 21.76], [4.732, 9.388, 23.765], [3.585, 0.637, 23.339], [1.179, 2.497, 20.11], [6.172, 5.888, 22.243], [6.96, 1.333, 17.83], [3.586, 7.637, 23.343], [7.542, 9.392, 23.714], [6.581, 9.4, 20.115], [2.335, 4.14, 21.755], [1.128, 5.846, 20.136], [8.837, 7.638, 23.343], [9.986, 2.387, 23.765], [10.306, 0.638, 21.949], [0.195, 5.843, 16.367], [0.403, 2.598, 16.381], [4.733, 2.386, 23.768], [4.315, 0.658, 17.706], [9.764, 0.762, 15.045], [2.618, 0.402, 19.52], [7.542, 5.89, 23.716], [6.36, 2.339, 20.107], [4.639, 2.785, 15.367], [2.335, 7.638, 21.759], [0.922, 9.389, 22.24], [8.838, 0.638, 23.344], [0.409, 0.713, 16.423], [5.089, 1.443, 13.124], [9.508, 1.849, 13.648], [4.862, 6.212, 16.456], [1.228, 9.396, 20.135], [1.041, 4.244, 16.273], [1.205, 5.544, 13.661], [3.491, 0.353, 15.236], [1.946, 7.426, 12.272], [9.268, 7.57, 18.015], [5.712, 7.589, 16.389], [10.402, 4.94, 12.686], [2.073, 6.794, 13.689], [0.865, 7.541, 16.338], [4.024, 4.037, 18.087], [3.524, 6.46, 13.958], [6.328, 7.413, 17.864], [3.686, 2.054, 11.793], [9.32, 4.131, 18.215], [7.678, 1.724, 14.047], [8.845, 5.947, 19.887], [4.608, 8.702, 16.554]]}, "structure_after_r2SCAN": {"cell_angstrom": [10.5, 10.5, 29.0], "elements": "Si O O O O O O O O O Si O Si O O Si Si Si O O O O Si O O O O O Si O O Si O O O Si Si O O O O O O O O Si O Si O O Si Si Si O Si Si Si Si O O Si O O Si O O O Si O O Si O O O Hf Hf Hf O O Hf Hf O O O O Hf O O O Hf O O Hf O O O Hf O O Hf Hf Hf O Hf O O O O Hf O Hf O O O Hf Hf O O O O Hf O Hf O Hf O O O O Hf O O O O O O O Hf O O O O Hf Hf Al O Al O O Al O O O O P Al P Al O O O Al O O O O", "tags": "1011111110001011000010010010010011111100010010001011111110001100110001112112111111112222111212121212212112212222211121222121221212221121112112221111111111111111111111", "positions_angstrom": [[6.267, 4.45, 11.846], [1.604, 3.578, 8.642], [9.145, 1.521, 9.676], [0.828, 2.454, 10.79], [7.394, 5.554, 12.101], [8.114, 9.648, 9.786], [7.136, 0.265, 11.976], [5.602, 4.814, 10.426], [5.585, 9.267, 10.515], [5.848, 6.997, 9.005], [1.526, 3.075, 7.109], [8.261, 9.441, 5.378], [6.807, 1.645, 12.69], [1.726, 1.472, 7.044], [9.739, 6.456, 12.029], [9.607, 9.438, 17.572], [8.939, 3.014, 6.024], [4.393, 4.19, 7.051], [9.164, 0.213, 7.501], [5.529, 4.785, 5.993], [4.184, 0.985, 10.552], [5.599, 0.946, 6.206], [9.341, 0.075, 5.883], [2.932, 2.211, 13.342], [7.541, 5.536, 7.562], [2.897, 3.779, 6.445], [6.893, 2.938, 11.713], [0.413, 10.182, 5.621], [8.28, 0.438, 8.821], [1.102, 7.625, 9.758], [4.138, 5.215, 8.284], [7.196, 8.347, 6.01], [3.236, 3.458, 10.834], [7.62, 8.158, 11.837], [0.608, -0.178, 10.167], [10.348, 1.154, 10.715], [1.507, 9.195, 9.458], [6.191, 0.354, 15.479], [1.435, 9.415, 7.861], [3.192, 10.084, 5.973], [8.231, 4.339, 5.321], [9.844, 0.909, 12.191], [5.116, 2.912, 7.747], [6.744, 0.899, 8.536], [8.325, 6.665, 9.798], [7.1, 5.345, 6.003], [7.702, 2.66, 7.048], [7.386, 6.855, 8.506], [2.994, 9.25, 10.066], [7.171, 6.848, 5.322], [1.781, 3.615, 10.236], [4.794, 5.894, 9.562], [4.836, 10.488, 16.235], [1.77, 7.904, 14.647], [4.364, 10.077, 9.827], [8.289, 6.734, 11.438], [7.098, 9.455, 11.042], [1.708, 10.411, 6.605], [7.702, 8.119, 7.539], [9.097, 1.572, 5.232], [4.124, 1.83, 14.36], [10.027, 3.601, 13.208], [4.488, 10.1, 8.202], [6.295, 1.896, 7.345], [1.249, 5.13, 10.889], [0.46, 9.44, 16.581], [5.653, 8.899, 6.028], [4.717, 10.113, 6.593], [10.487, 3.394, 6.535], [2.774, 4.598, 15.467], [1.972, 6.68, 10.731], [3.516, 6.485, 10.358], [4.998, 6.08, 23.625], [3.898, 6.194, 19.526], [5.452, 5.846, 18.347], [6.437, 9.583, 22.098], [8.039, 0.866, 15.938], [1.712, 1.081, 17.795], [6.747, 4.311, 18.052], [10.737, 2.629, 18.372], [2.68, 7.949, 19.54], [1.777, 7.471, 17.814], [9.182, 2.451, 19.725], [6.644, 6.155, 19.948], [2.556, 6.082, 23.574], [1.186, 2.582, 22.093], [10.249, 9.582, 23.625], [5.322, 0.833, 21.807], [8.281, 9.569, 16.632], [8.126, 4.284, 19.53], [9.2, 9.678, 19.193], [10.571, 7.832, 21.81], [7.962, 0.831, 19.48], [5.323, 7.831, 21.812], [3.918, 9.402, 19.25], [10.572, 4.333, 21.809], [5.425, 2.58, 18.236], [2.556, 2.582, 23.566], [1.539, 4.392, 17.988], [9.102, 4.33, 23.202], [6.44, 2.582, 22.103], [10.628, 6.066, 18.399], [10.249, 6.081, 23.625], [7.956, 7.891, 19.465], [9.688, 0.904, 17.521], [5.322, 4.33, 21.811], [2.598, 0.829, 21.611], [6.819, 7.81, 15.075], [1.187, 6.083, 22.099], [2.556, 9.585, 23.572], [3.85, 4.329, 23.199], [7.807, 2.584, 23.581], [7.85, 4.327, 21.618], [5.221, 4.414, 13.062], [2.858, 4.28, 19.506], [4.49, 4.934, 14.852], [7.85, 0.837, 21.618], [3.927, 2.413, 19.605], [7.849, 7.831, 21.617], [4.997, 9.581, 23.622], [3.85, 0.83, 23.196], [1.434, 2.688, 19.973], [6.436, 6.08, 22.101], [7.197, 1.552, 17.688], [3.851, 7.83, 23.2], [7.807, 9.585, 23.572], [6.84, 9.59, 19.969], [2.6, 4.333, 21.612], [1.386, 6.033, 20.002], [9.101, 7.831, 23.201], [10.25, 2.58, 23.622], [10.571, 0.831, 21.807], [0.394, 6.028, 16.265], [0.602, 2.788, 16.26], [4.998, 2.579, 23.625], [4.561, 0.809, 17.612], [9.95, 0.944, 14.951], [2.875, 0.592, 19.373], [7.807, 6.083, 23.574], [6.605, 2.53, 19.959], [4.822, 2.916, 15.347], [2.599, 7.831, 21.616], [1.187, 9.582, 22.097], [9.102, 0.831, 23.201], [0.62, 0.906, 16.302], [5.2, 1.561, 13.073], [9.641, 1.964, 13.527], [5.13, 6.372, 16.297], [1.489, 9.594, 19.987], [1.231, 4.433, 16.147], [1.304, 5.63, 13.647], [3.676, 0.479, 15.184], [1.984, 7.454, 12.186], [9.51, 7.765, 17.899], [5.971, 7.754, 16.249], [10.578, 5.045, 12.539], [2.2, 6.863, 13.612], [1.047, 7.726, 16.23], [4.262, 4.241, 17.952], [3.666, 6.527, 13.791], [6.583, 7.581, 17.721], [3.768, 2.104, 11.777], [9.559, 4.317, 18.098], [7.821, 1.863, 13.954], [9.092, 6.137, 19.766], [4.841, 8.84, 16.437]]}, "run_times": ["melt and quench of 2 cells with the learned potential PET-MAD, 64 runs (166 atoms): 2,057 to 5,194 s each on 4 vCPUs (AMD EPYC, Intel Xeon).", "r²SCAN relaxation, 127 runs (166 atoms): 99 to 726 s each on 16 vCPUs (AMD EPYC, Intel Xeon).", "HSE06 single point, 4 runs (166 atoms): 439 to 823 s each on 16 vCPUs (AMD EPYC, Intel Xeon)."]}